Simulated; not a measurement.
{"formula": "SiP4H8", "space_group": "P2_1/c", "property": "orbital make-up of the electronic states", "method": {"name": "r²SCAN+rVV10, with Löwdin's projections of the states", "program": "our DFT code", "known_error": "In our tests on 61 crystals, our DFT code and VASP agreed within 0.05 eV on a centre and 1 point on a share nine times in ten, but another choice of orbitals often changes a share by 10 to 60% of itself, and typically moves a centre by 0.1 eV, or by 0.3 for an early metal's d and 0.7 for a metal's p."}, "notes": ["Our DFT code projects the states on free atoms' orbitals, made orthogonal by Löwdin's method, and our own script averages over energy, so counts and shares are approximate.", "A shell's centre is the mean energy of the middle 80% of its filled states, over all its element's atoms, and its marks are the means around their 10% and 90% points. Its count includes its share of the bonds, so a formally empty shell has one too.", "Energies are from the valence-band top, and states are counted down to −12 eV, or −17 for Si 3p and P 3p. A shell may have gaps between its marks, so its centre is a mean and needn't be a level. Weight in a distant band can pull a mark far out, and the centre too.", "The shares of the highest filled and the lowest empty state are means over any states that are degenerate with them. Those within 0.3 eV can differ, since a flatter band nearby can outweigh that state.", "The rest of the states lies in shells that aren't named, such as most elements' outer s, or in no orbital, as between the atoms.", "The remaining notes are on the crystal's structure and ground state.", "In a crystal of molecules, the gap in r²SCAN+rVV10 was typically 35 to 45% narrower than by G₀W₀ in our tests."], "values": {"filled_shells": {"Si 3p": {"electrons_per_atom": 2.4, "centre_eV": null, "lower_mark_eV": null, "upper_mark_eV": -0.7}, "P 3p": {"electrons_per_atom": 3.5, "centre_eV": -2.55, "lower_mark_eV": -5.2, "upper_mark_eV": -0.5}, "H 1s": {"electrons_per_atom": 1.0, "centre_eV": -5.52, "lower_mark_eV": -10.8, "upper_mark_eV": -2.2}}, "shares_within_0.3_eV_of_the_valence_band_top_percent": {"P 3p": 80, "Si 3p": 5, "H 1s": 3, "the rest": 11}, "shares_within_0.3_eV_of_the_conduction_band_bottom_percent": {"P 3p": 38, "H 1s": 24, "Si 3p": 15, "the rest": 23}, "shares_of_the_highest_filled_state_percent": {"P 3p": 81, "Si 3p": 4, "H 1s": 3, "the rest": 11}, "shares_of_the_lowest_empty_state_percent": {"P 3p": 41, "H 1s": 23, "Si 3p": 13, "the rest": 24}}, "structure": {"cell": {"a": 9.838, "b": 7.228, "c": 10.923, "beta": 103.37}, "sites": [["Si", "4e", 0.2542, 0.0576, 0.371], ["P", "4e", 0.0755, 0.0228, 0.2004], ["P", "4e", 0.197, 0.5851, 0.0378], ["P", "4e", 0.3039, 0.1412, 0.9231], ["P", "4e", 0.4464, 0.5759, 0.8289], ["H", "4e", -0.0209, 0.13, 0.2498], ["H", "4e", 0.1181, 0.1732, 0.1342], ["H", "4e", 0.0749, 0.6703, 0.9643], ["H", "4e", 0.281, 0.7441, 0.0341], ["H", "4e", 0.2834, 0.0814, 0.796], ["H", "4e", 0.3786, 0.7457, 0.7862], ["H", "4e", 0.4224, 0.4989, 0.7058], ["H", "4e", 0.4508, 0.1622, 0.9395]], "relaxed_in": "r²SCAN+rVV10", "starting_structure": "a calculated one from the Materials Project"}, "ground_state": {"method": "r²SCAN+rVV10", "program": "our DFT code", "energy_above_hull_meV_per_atom": 22, "magnetic_order": "none"}, "notes_on_the_results": {"notes": ["Part of Si 3p lies far down, among the s bands, which pull its lower mark down to −10.5 eV, and can pull its centre too, which comes out at −3.88 eV, so neither is given as a value."]}, "run_times": {"this_property": ["Our DFT code, r²SCAN+rVV10 single point with density of states (52 atoms, 36 k-points, 288-point k-mesh for the density of states): 68 s on 16 vCPUs (AMD EPYC)."]}}